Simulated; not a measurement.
{"formula": "Sb2S3", "space_group": "Pnma", "property": "a dopant's or impurity's charge states, levels and formation energy", "of": {"defect": "Sc on Sb's site", "site": ["Sb", "4c", 0.3524, 0.25, 0.9652]}, "series": ["Guests on Sb's site in Sb2S3 (Pnma)", "Sc on Sb's site in different crystals"], "results": {"r²SCAN+rVV10": {"method": {"name": "r²SCAN+rVV10 supercell at one k-point, searched from several starting structures in PBEsol, corrected for its size, and set against HSE06's band edges, with the energies of the states that are stable or nearly so from a larger supercell of 120 atoms at four k-points", "program": "VASP 6.6.1 for the supercells and the alignment of the band edges, and our DFT code for the host's permittivities, gap in HSE06 and competing phases, with our own scripts for the search, the relaxations and the size correction", "known_error": "As it's run here, against 16 measured levels of s and p elements on a site (12 in Si or Ge), this method was 0.09 eV off on average, or 7% of the gap (34% at worst), where guessing mid-gap is 31% off. That passed our mark. It gave no value for 2 more. The tests of the method as it's run here weren't blind: the calculation, and our rules for which values count, were refined after results on those cases had been seen, though nothing was fitted to them. Formation energies were checked only for 8 interstitial 3d metals in Si, and were 0.43 eV (16%) from measured ones on average, and mostly too low.", "formation_energies": "They are VASP's, all lowered by 0.03 eV, which is our DFT code's difference from it on single points at a charge of 0, each with its own elements. That is because VASP's PAW files here are lighter."}, "values": {"host_band_gap_in_HSE06_eV": 1.83, "stable_charges": [2, 0, -2], "further_charges_may_be_stable": true, "transition_levels": [{"charges": "+2/0", "above_valence_band_eV": 0.41, "below_conduction_band_eV": 1.42}, {"charges": "0/-2", "above_valence_band_eV": 1.44, "below_conduction_band_eV": 0.39}], "formation_energy_with_fermi_level_at_valence_band_top_eV": {"+2": -0.18, "0": 0.64, "-1": 2.15, "-2": 3.51}, "formation_energy_with_fermi_level_in_mid_gap_eV": 0.64, "growth_for_these_energies": {"favours_the_defect": "most", "chemical_potentials_from_elements_at_0_K_eV": {"Sc": -4.75, "Sb": 0.0}, "in_equilibrium_with": ["solid Sc₂S₃ from the Materials Project"]}, "capture_of_a_carrier": {"check_of_the_relaxation_energy": {"method": "r²SCAN+rVV10 in VASP, on its own structures, corrected for each cell's size", "in_the_first_supercell_at_one_k_point_eV": 0.65, "in_120_atoms_with_four_k_points_eV": 0.75}, "charge_before": -2, "captures": "hole", "zero_phonon_line_eV": 1.36, "relaxation_energy_eV": 0.65, "mean_phonon_energy_meV": 13, "huang_rhys_factor": 48.5, "classical_barrier_to_nonradiative_capture_eV": 0.19, "emission_peak_if_radiative_eV": 0.71, "emission_width_at_300_K_eV": 0.44}}, "bader_charges": {"method": "Bader's partition of r²SCAN+rVV10's density in our DFT code, on VASP's structures and spins, in units of e. They are usually much smaller than formal charges.", "by_the_cell's_charge": {"+2": {"guest": 1.86, "atom_that_it_replaces": 1.29, "nearest_neighbours": [{"element": "S", "count": 7, "mean_charge": -0.81, "in_the_perfect_crystal": -0.86}]}, "0": {"guest": 1.85, "atom_that_it_replaces": 1.29, "nearest_neighbours": [{"element": "S", "count": 5, "mean_charge": -0.96, "in_the_perfect_crystal": -0.86}]}, "−2": {"guest": 1.85, "atom_that_it_replaces": 1.29, "nearest_neighbours": [{"element": "S", "count": 6, "mean_charge": -0.98, "in_the_perfect_crystal": -0.86}]}}}, "second_code": {"method": "Our DFT code repeated the stable states in r²SCAN+rVV10 as single points on VASP's structures and spins, with its own PAW files and its own energies of the elements. It then searched each for a lower electronic state, with the spin free and the atoms held. The structures, the band edges, any change in a larger supercell and any hydrogen-like estimate are taken from the first calculation, so those aren't checked.", "levels_above_valence_band": {"(+2/0)": {"VASP_eV": 0.41, "dft_eV": 0.41, "difference_as_percent_of_the_gap": 0.0}, "(0/−2)": {"VASP_eV": 1.44, "dft_eV": 1.44, "difference_as_percent_of_the_gap": 0.5}}, "formation_energy_from_the_elements_in_mid_gap": {"VASP_eV": -4.08, "dft_eV": -4.11, "difference_as_percent": -0.8}, "search_by_charge": {"+2": "It found no state more than 0.05 eV lower.", "0": "It found no state more than 0.05 eV lower.", "−2": "It found no state more than 0.05 eV lower."}}}, "HSE06": {"method": {"name": "HSE06 supercell at one k-point, with the atoms relaxed from where r²SCAN+rVV10 left them after a search in PBEsol, and corrected for its size, with r²SCAN+rVV10's changes of energy in a larger supercell of 120 atoms at four k-points", "program": "Our DFT code, after the semilocal runs in VASP 6.6.1, with our own scripts for the search, the relaxations and the size correction", "known_error": "As it's run here, against 18 measured levels of s and p elements on a site (13 in Si or Ge), this method was 0.08 eV off on average, or 9% of the gap (36% at worst), and mostly too high, where guessing mid-gap is 32% off. That passed our mark. The tests of the method as it's run here weren't blind: the calculation, and our rules for which values count, were refined after results on those cases had been seen, though nothing was fitted to them."}, "values": {"host_band_gap_eV": 1.84, "stable_charges": [2, 0, -2], "further_charges_may_be_stable": true, "transition_levels": [{"charges": "+2/0", "above_valence_band_eV": 0.48, "below_conduction_band_eV": 1.35}, {"charges": "0/-2", "above_valence_band_eV": 1.47, "below_conduction_band_eV": 0.36}]}}, "DD-RSH-CAM": {"method": {"name": "DD-RSH-CAM supercell at one k-point, with the atoms relaxed from where r²SCAN+rVV10 left them after a search in PBEsol, and corrected for its size, with r²SCAN+rVV10's changes of energy in a larger supercell of 120 atoms at four k-points", "program": "Our DFT code, after the semilocal runs in VASP 6.6.1, with our own scripts for the search, the relaxations and the size correction", "known_error": "As it's run here, against 16 measured levels of s and p elements on a site (13 in Si or Ge), this method was 0.10 eV off on average, or 10% of the gap (42% at worst), and mostly too high, where guessing mid-gap is 31% off. That passed our mark. It gave no value for 2 more. The tests of the method as it's run here weren't blind: the calculation, and our rules for which values count, were refined after results on those cases had been seen, though nothing was fitted to them."}, "values": {"host_band_gap_eV": 1.81, "stable_charges": [2, 0, -2], "further_charges_may_be_stable": true, "transition_levels": [{"charges": "+2/0", "above_valence_band_eV": 0.47, "below_conduction_band_eV": 1.35}, {"charges": "0/-2", "above_valence_band_eV": 1.45, "below_conduction_band_eV": 0.37}]}}}, "agreement": "The functionals r²SCAN+rVV10, HSE06 and DD-RSH-CAM agree that this defect can turn positive (a donor level) or negative (an acceptor level), and that it is stable at a charge of +2, 0 and −2. A level counts here however deep it is, and needn't dope the crystal. Further charges may be stable in each. Of the levels that can be compared, (+2/0) differs most: r²SCAN+rVV10, HSE06 and DD-RSH-CAM put it 22%, 26% and 26% of the way up their gaps, and differ by 4% of the gap. These results aren't independent: the hybrids start from r²SCAN+rVV10's structures and spins, or from each other's, and try no other charge, and r²SCAN+rVV10 takes HSE06's band edges.", "formation_energy_from_the_elements_in_mid_gap": {"about": "The guest comes from its element at 0 K, and any atom that it replaces returns to its own, so no compound limits their chemical potentials. The Fermi level is in the middle of HSE06's gap, and each method has its own lowest charge there. The elements have r²SCAN's structures and magnetic orders in each method, but for weak moments and moves worth under 0.05 eV, and any change that r²SCAN found in a larger supercell is added in each. Unless it's noted otherwise, the r²SCAN and rev-vdW-DF2 values are VASP's, shifted by our DFT code's difference from it on single points in r²SCAN. The HSE06 value comes from the same code and supercells as its levels, with no dispersion forces. The rev-vdW-DF2 value comes from single points in VASP on r²SCAN's structures and spins, at each charge within 0.5 eV of the lowest in r²SCAN. HSE06's and rev-vdW-DF2's formation energies haven't been checked against measurements. HSE06's value rests on elemental Sc, and a hybrid is poorly suited to a metal with partly filled d bands.", "r²SCAN+rVV10": {"program": "VASP, shifted towards our DFT code", "charge": 0, "energy_eV": -4.11}, "HSE06": {"program": "our DFT code", "charge": 0, "energy_eV": -4.24, "by_charge_with_fermi_level_at_valence_band_top_eV": {"+2": -5.2, "0": -4.24, "−2": -1.29}}, "rev-vdW-DF2": {"program": "VASP, shifted towards our DFT code", "charge": 0, "energy_eV": -3.66}, "agreement": {"on_the_sign": "they agree", "spread_eV": 0.58, "spread_as_percent_of_the_mean_size": 14}}, "explaining_quantities": {"about": "These are for the first supercell, and the charges that came out stable, except those whose energy is only an estimate. Each functional relaxes from the last one's structure, and stops once it's predicted to gain under 8 meV more (16 in r²SCAN, after its first step), so distances may be a few hundredths of an Å off its own minimum, or still the last one's. One k-point can split bonds that should be equal, by as much as 6% for a soft centre in a narrow gap, and so a splitting of that size doesn't show a real distortion. A guest's move off its site may be false too. Orbitals are Kohn–Sham ones at the supercell's one k-point, which misses the band edges, and count from that functional's own valence-band top with no correction for the cell's charge, so they aren't transition levels. The nearest atoms needn't all be bonded.", "host_band_edges_on_r²SCAN+rVV10's_structure_with_the_mean_potentials_aligned": {"r²SCAN+rVV10": {"valence_band_top_eV": 0.0, "conduction_band_bottom_eV": 1.45}, "HSE06": {"valence_band_top_eV": -0.23, "conduction_band_bottom_eV": 1.6}}, "host_static_permittivity_in_r²SCAN_principal_values": [11.1, 76.5, 126.2], "r²SCAN+rVV10": {"moments_and_shares": "within VASP's atomic spheres", "nearest_atoms_of_the_replaced_atom_Å": {"S": [2.47, 2.68, 2.68, 2.84, 2.84]}, "by_charge": {"+2": {"nearest_atoms_Å": {"S": [2.54, 2.6, 2.65, 2.71, 2.77, 2.8, 2.83]}, "guest_off_its_site_Å": 0.72, "largest_move_of_a_host_atom_Å": 0.8, "the_cell's_moment_μB": 0, "highest_filled_orbital": {"eV": -0.13, "percent_on_the_guest": 0}, "lowest_empty_orbital": {"eV": 1.63, "percent_on_the_guest": 8}}, "0": {"nearest_atoms_Å": {"S": [2.43, 2.61, 2.62, 2.63, 2.63]}, "guest_off_its_site_Å": 0.23, "largest_move_of_a_host_atom_Å": 0.19, "the_cell's_moment_μB": 0, "highest_filled_orbital": {"eV": -0.18, "percent_on_the_guest": 0}, "lowest_empty_orbital": {"eV": 1.76, "percent_on_the_guest": 3}}, "-2": {"nearest_atoms_Å": {"S": [2.51, 2.54, 2.63, 2.63, 2.64, 2.67]}, "guest_off_its_site_Å": 0.11, "largest_move_of_a_host_atom_Å": 1.11, "the_cell's_moment_μB": 0, "highest_filled_orbital": {"eV": 0.47, "percent_on_the_guest": 2}, "lowest_empty_orbital": {"eV": 1.69, "percent_on_the_guest": 2}}}}, "HSE06": {"moments_and_shares": "Hirshfeld's and Voronoi's, in our DFT code", "nearest_atoms_of_the_replaced_atom_Å": {"S": [2.44, 2.67, 2.67, 2.82, 2.83]}, "by_charge": {"+2": {"nearest_atoms_Å": {"S": [2.52, 2.59, 2.63, 2.69, 2.69, 2.78, 2.83]}, "guest_off_its_site_Å": 0.69, "largest_move_of_a_host_atom_Å": 0.79, "the_cell's_moment_μB": 0, "highest_filled_orbital": {"eV": -0.2, "percent_on_the_guest": 0}, "lowest_empty_orbital": {"eV": 2.08, "percent_on_the_guest": 2}}, "0": {"nearest_atoms_Å": {"S": [2.41, 2.59, 2.6, 2.6, 2.6]}, "guest_off_its_site_Å": 0.23, "largest_move_of_a_host_atom_Å": 0.2, "the_cell's_moment_μB": 0, "highest_filled_orbital": {"eV": -0.23, "percent_on_the_guest": 1}, "lowest_empty_orbital": {"eV": 2.19, "percent_on_the_guest": 1}}, "-2": {"nearest_atoms_Å": {"S": [2.48, 2.52, 2.61, 2.62, 2.63, 2.67]}, "guest_off_its_site_Å": 0.1, "largest_move_of_a_host_atom_Å": 1.17, "the_cell's_moment_μB": 0, "highest_filled_orbital": {"eV": 0.48, "percent_on_the_guest": 1}, "lowest_empty_orbital": {"eV": 2.11, "percent_on_the_guest": 1}}}}, "DD-RSH-CAM": {"moments_and_shares": "Hirshfeld's and Voronoi's, in our DFT code", "nearest_atoms_of_the_replaced_atom_Å": {"S": [2.44, 2.67, 2.67, 2.82, 2.83]}, "by_charge": {"+2": {"nearest_atoms_Å": {"S": [2.53, 2.59, 2.64, 2.69, 2.72, 2.78, 2.82]}, "guest_off_its_site_Å": 0.7, "largest_move_of_a_host_atom_Å": 0.79, "the_cell's_moment_μB": 0, "highest_filled_orbital": {"eV": -0.2, "percent_on_the_guest": 0}, "lowest_empty_orbital": {"eV": 2.06, "percent_on_the_guest": 2}}, "0": {"nearest_atoms_Å": {"S": [2.42, 2.59, 2.59, 2.6, 2.6]}, "guest_off_its_site_Å": 0.23, "largest_move_of_a_host_atom_Å": 0.19, "the_cell's_moment_μB": 0, "highest_filled_orbital": {"eV": -0.24, "percent_on_the_guest": 1}, "lowest_empty_orbital": {"eV": 2.16, "percent_on_the_guest": 1}}, "-2": {"nearest_atoms_Å": {"S": [2.49, 2.52, 2.61, 2.62, 2.63, 2.66]}, "guest_off_its_site_Å": 0.1, "largest_move_of_a_host_atom_Å": 1.16, "the_cell's_moment_μB": 0, "highest_filled_orbital": {"eV": 0.47, "percent_on_the_guest": 1}, "lowest_empty_orbital": {"eV": 2.09, "percent_on_the_guest": 1}}}}}, "structure": {"host": {"relaxed_in": "r²SCAN+rVV10", "relaxed_by": "our DFT code", "cell": {"a": 11.467, "b": 3.841, "c": 11.223}, "sites": [["Sb", "4c", 0.029, 0.25, 0.1735], ["Sb", "4c", 0.3524, 0.25, 0.9652], ["S", "4c", 0.0497, 0.25, 0.6223], ["S", "4c", 0.2047, 0.25, 0.3092], ["S", "4c", 0.3759, 0.25, 0.561]], "starting_structure": "a calculated one from the Materials Project"}, "defect_in_r²SCAN+rVV10": {"supercell_vectors_Å": [[0.0, 0.0, -11.223], [0.0, -11.467, 0.0], [-11.522, 0.0, 0.0]], "the_16_nearest_atoms_from_the_guest_by_charge_Å": {"+2": [["S", -1.62, 0.38, -1.92], ["S", 1.73, 1.44, 1.31], ["S", -0.49, 2.08, -1.56], ["S", 1.67, -2.08, 0.45], ["S", -1.84, -2.02, 0.41], ["S", 1.78, -0.3, -2.13], ["S", -1.99, 1.5, 1.34], ["S", -0.11, -1.23, 3.28], ["Sb", -0.12, -3.26, 1.78], ["Sb", 3.75, 0.34, -0.6], ["Sb", -3.9, 0.55, -0.32], ["Sb", 1.77, 3.75, 0.43], ["Sb", -0.02, 2.41, 3.57], ["Sb", -2.04, 3.78, 0.3], ["Sb", 1.69, 1.74, -3.6], ["Sb", 1.82, -3.89, -2.1]], "0": [["S", 0.0, 2.19, -1.07], ["S", 1.84, -0.89, -1.63], ["S", -1.85, -0.89, -1.62], ["S", 1.83, 0.83, 1.7], ["S", -1.82, 0.82, 1.7], ["S", 1.84, -2.79, 1.1], ["S", -1.91, -2.81, 1.1], ["Sb", -1.9, 3.12, 0.76], ["Sb", 1.9, 3.13, 0.74], ["Sb", 3.8, -0.26, 0.04], ["Sb", -3.81, -0.26, 0.04], ["Sb", 1.89, 1.09, -3.19], ["Sb", -1.93, 1.09, -3.19], ["S", -0.02, -1.94, 3.91], ["S", 3.84, 2.01, -0.95], ["S", -3.85, 2.01, -0.95]], "-2": [["S", 1.12, -2.19, 0.5], ["S", -0.01, 2.29, -1.09], ["S", -1.84, 0.9, 1.64], ["S", -1.89, -0.74, -1.67], ["S", 1.81, 1.0, 1.64], ["S", 1.87, -0.61, -1.81], ["S", -2.28, -2.65, 1.03], ["Sb", 3.71, -0.13, -0.06], ["Sb", -1.89, 3.2, 0.65], ["Sb", -3.82, -0.2, 0.01], ["Sb", 1.87, 3.3, 0.69], ["Sb", -1.94, 1.29, -3.18], ["Sb", 1.91, 1.4, -3.29], ["S", 0.13, -1.83, 3.99], ["Sb", 0.5, -3.73, 2.28], ["S", -0.02, 0.26, -4.51]]}}}, "notes": {"on all the methods": ["Charges from +2 to −2 were calculated, in a supercell of 60 atoms whose images lie 11.2 Å apart. There, at one mean-value k-point, away from Γ, VASP relaxed 90 defect structures with PBEsol, and then, with r²SCAN+rVV10, the best at each charge that the defect held. A relaxation stops, often at its first step in the second functional, once it is predicted to gain under 4 meV more in the first or 8 meV in the second (16 after its first step), and that gain is counted. One that runs out of steps may have up to 50 meV left. The size correction (after Kumagai and Oba) uses a static permittivity of 11 to 126 by axis. Of the structures in PBEsol, 40 began from random distortions on the reported site, at charges of +2, 0, −1 and −2, and 16 of these came to no usable end. Where PBEsol left other forms near the best there, the lowest few were relaxed in r²SCAN+rVV10 too. Last, five in PBEsol began from the best structure of a nearby charge. That stage found no clearly lower state that is counted. Since the first supercell's size can decide between close structures, two more of them, at charges of 0 and −2, were relaxed in r²SCAN+rVV10 in a larger one too. No clearly lower state came of that. Each of two sites of Sb had its own search through the charges. The numbers here are for the site Sb2, on which the defect costs least in r²SCAN+rVV10, to within 0.1 eV, in mid-gap.", "The levels on the other site are only for information, and are from r²SCAN+rVV10's energies in the first supercell, counted from HSE06's valence-band top. On Sb1 it costs 0.04 eV more in mid-gap, and has (+2/0) at 0.49 eV; (0/−2) at 1.40 eV.", "An electron that might trap itself beside it wasn't sought.", "This Sc has no valence electron left to give once the defect's charge is 0, so at +2 the further holes are on the host's atoms.", "Only the nearest neighbours are listed, so longer bonds may be left out.", "An element's sites are numbered in the order in which the structure lists them.", "Every value leaves out spin–orbit coupling, which in r²SCAN+rVV10 narrows the host's gap by 0.06 eV (4%).", "The host was relaxed with its symmetry kept. On a coarser k-mesh that both codes took, VASP's gap with the supercell's PAW files differs from our DFT code's in HSE06 by −0.042 eV (−2.3%), and in DD-RSH-CAM by −0.082 eV (−4.5%). The conduction-band bottom is set by our DFT code's gap, so depths below it from VASP's cells would change by as much against VASP's own.", "DD-RSH-CAM's share of exact exchange comes from the electronic permittivity in r²SCAN, and wasn't made self-consistent. Fitted to the screening in the random-phase approximation on r²SCAN's bands, its inverse range is 1.24 Å⁻¹.", "The search can still miss a lower structure. In 91 settled defects of a random sample, twelve further random starting structures at each charge that they held lowered the least energy at some Fermi level by over 0.1 eV in 11, in r²SCAN's first supercell. The median of those falls was 0.4 eV (17% of the gap), and the largest 1.9 eV. Counting unstable charges too, 27 of 424 states fell by over 0.1 eV. This record's values include no such further random structures.", "To scale any error here, 0.1 eV is 5.5% of this crystal's gap in HSE06. The tests and other runs of ours that the methods' notes cite mostly used earlier builds of the programs."], "on r²SCAN+rVV10": ["Aligned by the mean electrostatic potential, HSE06's valence-band top lies 0.23 eV below r²SCAN+rVV10's, and its conduction-band bottom 0.15 eV above r²SCAN+rVV10's, whose gap is 1.45 eV with the supercell's settings. Unless it is said below, a deep level stays put while those edges move, so its depth changes by that edge's shift.", "With r²SCAN+rVV10, VASP also relaxed the states that are stable or nearly so in a larger supercell, of 120 atoms whose images lie 16.0 Å apart, and corrected them likewise. That changed their energies by +0.04 eV at +2, 0.00 eV at 0, +0.06 eV at −1 and +0.20 eV at −2. In that cell they and the perfect crystal were last relaxed with four k-points in place of one, which by itself changed their energies by up to 0.01 eV. The results include those changes, while the structures and the relaxation that follows a capture are the first cell's. Any other charge takes the change of the nearest one that was repeated. Counting from the valence-band top, the first cell alone gave (+2/0) at 0.43 eV; (0/−2) at 1.34 eV.", "The level (+2/0) takes more than one electron at once, and there the charge +1 lies at most 0.41 eV higher (which is what a free hole adds to the charge of 0), so the size of any negative U isn't known. The level (0/−2) takes more than one electron at once, but there the charge −1 lies 0.08 eV higher, so near that a negative U isn't shown.", "At a charge of 0, it has 5 S at 2.43 to 2.63 Å, where Sb had 5 S at 2.47 to 2.84 Å. At a charge of +2, it has 7 S at 2.54 to 2.83 Å, where Sb had 5 S at 2.47 to 2.84 Å, and lies 0.7 Å off the site, and 2 S atoms have moved 0.8 Å towards the defect's site, and two S have formed a bond of 2.07 Å. At a charge of −2, it has 6 S at 2.51 to 2.67 Å, where Sb had 5 S at 2.47 to 2.84 Å, and one S atom has moved 1.1 Å towards the defect's site.", "At a charge of −2 the defect can capture a hole from the valence-band top, which frees 1.36 eV. The atoms then move, by 10.3 amu^½ Å in mass-weighted distance, and give 0.65 eV to phonons, so the emission peaks at 0.71 eV. Of that relaxation, 0.05 eV is the correction for the cell's size, mostly for the ions' polarisation beyond it. The motion and its forces are only those within the cell. By the forces that set off that motion, the phonons' mean energy is 13 meV, and so the Huang–Rhys factor is 49. That makes the band 0.22 eV wide at half its height in the cold, and 0.44 eV at 300 K. The two states' parabolas cross 0.19 eV up, which is the classical barrier to capture without light. Any error in HSE06's gap passes into these energies. This capture is at the level (−1/−2), 1.36 eV above the valence-band top and 0.47 eV below the conduction-band bottom. That isn't among the levels above, since the state at a charge of −1 misses being stable by 0.08 eV where it comes nearest. In that state, with one unpaired electron and 56% of the atoms' spin on one Sb, it has 6 S at 2.54 to 2.66 Å, where Sb had 5 S at 2.47 to 2.84 Å, and one S atom has moved 0.9 Å towards the defect's site. Stiff modes rule the phonons' mean energy, so the Huang–Rhys factor is a lower bound. In our tests of an earlier version of this method in GaN, emission peaks were 0.15 to 0.9 eV too low, or 4 to 26% of its gap.", "Where Sc has a partly filled d or f shell, its levels are less sure, since r²SCAN misplaces such a shell.", "With the Fermi level less than 0.09 eV above the valence-band top, or less than 0.07 eV below the conduction-band bottom, its energy is below zero, so it would form until it had pushed the Fermi level back.", "The chemical potentials rest on energies at 0 K in r²SCAN+rVV10, by our DFT code, of the elements, the host and any competing phases, each relaxed within its symmetry and searched for lower magnetic states in small cells. Those phases were picked from lists of known and predicted crystals by earlier calculations and learned potentials' estimates, so one may have been missed. Unmeasured cells that seem to be only the host with a little of the guest weren't counted.", "The formation energy depends only on the difference between the two chemical potentials, and other pairs may give the same."], "on HSE06": ["Our DFT code then relaxed the perfect cell and four of the defect's structures in HSE06, on the same lattice but without dispersion forces. The perfect cell's atoms moved by up to 0.03 Å, which gained 0.14 eV, and the defect's structures were given the same moves beforehand. The valence-band top and the gap of 1.84 eV are HSE06's by our DFT code for the crystal's own cell, whose atoms were relaxed likewise, but on a k-mesh and with its symmetry kept. That widened the gap by 0.01 eV.", "At each structure's end our DFT code searched for a lower electronic state, with the net spin free. The atoms were held in that search, so it can miss a state that is lower only once they have moved. For the states that count it found none more than 0.03 eV lower.", "With r²SCAN+rVV10, VASP also relaxed the states that are stable or nearly so in a larger supercell, of 120 atoms whose images lie 16.0 Å apart, and corrected them likewise. That changed their energies by +0.04 eV at +2, 0.00 eV at 0, +0.06 eV at −1 and +0.20 eV at −2. In that cell they and the perfect crystal were last relaxed with four k-points in place of one, which by itself changed their energies by up to 0.01 eV. HSE06 wasn't run in that cell, and its energies at those charges are given the same changes. Any other charge takes the change of the nearest one that was repeated.", "As the Fermi level rises through the gap, the defect's charge goes from +2 to 0, then −2. (+2/0) lies 0.48 eV above the valence-band top and 1.35 eV below the conduction-band bottom. It takes more than one electron at once, and there the charge +1 lies at most 0.48 eV higher (which is what a free hole adds to the charge of 0), so the size of any negative U isn't known. (0/−2) lies 1.47 eV above the valence-band top and 0.36 eV below the conduction-band bottom. It takes more than one electron at once, but there the charge −1 lies 0.06 eV higher, so near that a negative U isn't shown.", "Counting from the valence-band top, the study from r²SCAN+rVV10's energies, in HSE06's gap of 1.83 eV on r²SCAN's structure, has (+2/0) at 0.41 eV; (0/−2) at 1.43 eV.", "At a charge of 0, it has 5 S at 2.41 to 2.60 Å, where Sb had 5 S at 2.43 to 2.83 Å. At a charge of +2, it has 7 S at 2.52 to 2.83 Å, where Sb had 5 S at 2.43 to 2.83 Å, and lies 0.7 Å off the site, and 2 S atoms have moved 0.7 to 0.8 Å towards the defect's site, and two S have formed a bond of 2.06 Å. At a charge of −2, it has 6 S at 2.48 to 2.67 Å, where Sb had 5 S at 2.43 to 2.83 Å, and one S atom has moved 1.2 Å towards the defect's site.", "The defect's own relaxation in HSE06 gained 0.09 eV at +2, 0.01 eV at 0, 0.03 eV at −1 and 0.04 eV at −2.", "The following capture's numbers are only for information, and aren't settled, since one of its two states isn't counted as stable. At a charge of −2 the defect can capture a hole from the valence-band top, which frees 1.41 eV. The atoms then move, by 11.3 amu^½ Å in mass-weighted distance, and give 0.79 eV to phonons, so the emission peaks at 0.62 eV. Of that relaxation, 0.05 eV is the correction for the cell's size, mostly for the ions' polarisation beyond it. The motion and its forces are only those within the cell. By the forces that set off that motion, the phonons' mean energy is 14 meV, and so the Huang–Rhys factor is 57. That makes the band 0.24 eV wide at half its height in the cold, and 0.48 eV at 300 K. The two states' parabolas cross 0.12 eV up, which is the classical barrier to capture without light. Any error in HSE06's gap passes into these energies. This capture is at the level (−1/−2), 1.41 eV above the valence-band top and 0.42 eV below the conduction-band bottom. That isn't among the levels above, since the state at a charge of −1 misses being stable by 0.06 eV where it comes nearest. In that state, with one unpaired electron and 57% of the atoms' spin on one Sb, it has 6 S at 2.53 to 2.64 Å, where Sb had 5 S at 2.43 to 2.83 Å, and one S atom has moved 1.0 Å towards the defect's site.", "Where Sc has a partly filled d or f shell, its levels are less sure, since its starting structures and spins come from semilocal functionals, and a hybrid too can misplace such a shell."], "on DD-RSH-CAM": ["Our DFT code then relaxed the perfect cell and four of the defect's structures in DD-RSH-CAM, on the same lattice but without dispersion forces. The perfect cell's atoms moved by up to 0.03 Å, which gained 0.10 eV, and the defect's structures were given the same moves beforehand. The valence-band top and the gap of 1.81 eV are DD-RSH-CAM's by our DFT code for the crystal's own cell, whose atoms were relaxed likewise, but on a k-mesh and with its symmetry kept. That widened the gap by 0.01 eV. DD-RSH-CAM's share of exact exchange falls from 100% at short range to 9% at long range, which is the inverse of the crystal's electronic permittivity, and is half way between at 0.4 Å.", "At each structure's end our DFT code searched for a lower electronic state, with the net spin free. The atoms were held in that search, so it can miss a state that is lower only once they have moved. For the states that count it found none more than 0.03 eV lower.", "With r²SCAN+rVV10, VASP also relaxed the states that are stable or nearly so in a larger supercell, of 120 atoms whose images lie 16.0 Å apart, and corrected them likewise. That changed their energies by +0.04 eV at +2, 0.00 eV at 0, +0.06 eV at −1 and +0.20 eV at −2. In that cell they and the perfect crystal were last relaxed with four k-points in place of one, which by itself changed their energies by up to 0.01 eV. DD-RSH-CAM wasn't run in that cell, and its energies at those charges are given the same changes. Any other charge takes the change of the nearest one that was repeated.", "As the Fermi level rises through the gap, the defect's charge goes from +2 to 0, then −2. (+2/0) lies 0.47 eV above the valence-band top and 1.35 eV below the conduction-band bottom. It takes more than one electron at once, and there the charge +1 lies at most 0.47 eV higher (which is what a free hole adds to the charge of 0), so the size of any negative U isn't known. (0/−2) lies 1.45 eV above the valence-band top and 0.37 eV below the conduction-band bottom. It takes more than one electron at once, but there the charge −1 lies 0.07 eV higher, so near that a negative U isn't shown.", "Counting from the valence-band top, the study from r²SCAN+rVV10's energies, in HSE06's gap of 1.8 eV, has (+2/0) at 0.41 eV; (0/−2) at 1.43 eV. That puts (+2/0) 1.42 eV and (0/−2) 0.39 eV below HSE06's conduction-band bottom.", "At a charge of 0, it has 5 S at 2.42 to 2.60 Å, where Sb had 5 S at 2.44 to 2.83 Å. At a charge of +2, it has 7 S at 2.53 to 2.82 Å, where Sb had 5 S at 2.44 to 2.83 Å, and lies 0.7 Å off the site, and 2 S atoms have moved 0.7 to 0.8 Å towards the defect's site, and two S have formed a bond of 2.06 Å. At a charge of −2, it has 6 S at 2.49 to 2.66 Å, where Sb had 5 S at 2.44 to 2.83 Å, and one S atom has moved 1.2 Å towards the defect's site.", "The defect's own relaxation in DD-RSH-CAM gained 0.07 eV at +2, 0.01 eV at 0, 0.02 eV at −1 and 0.03 eV at −2.", "The following capture's numbers are only for information, and aren't settled, since one of its two states isn't counted as stable. At a charge of −2 the defect can capture a hole from the valence-band top, which frees 1.37 eV. The atoms then move, by 11.1 amu^½ Å in mass-weighted distance, and give 0.72 eV to phonons, so the emission peaks at 0.65 eV. Of that relaxation, 0.05 eV is the correction for the cell's size, mostly for the ions' polarisation beyond it. The motion and its forces are only those within the cell. By the forces that set off that motion, the phonons' mean energy is 14 meV, and so the Huang–Rhys factor is 53. That makes the band 0.23 eV wide at half its height in the cold, and 0.46 eV at 300 K. The two states' parabolas cross 0.15 eV up, which is the classical barrier to capture without light. Any error in DD-RSH-CAM's gap passes into these energies. This capture is at the level (−1/−2), 1.37 eV above the valence-band top and 0.44 eV below the conduction-band bottom. That isn't among the levels above, since the state at a charge of −1 misses being stable by 0.07 eV where it comes nearest. In that state, with one unpaired electron and 55% of the atoms' spin on one Sb, it has 6 S at 2.53 to 2.63 Å, where Sb had 5 S at 2.44 to 2.83 Å, and one S atom has moved 1.0 Å towards the defect's site.", "Where Sc has a partly filled d or f shell, its levels are less sure, since its starting structures and spins come from semilocal functionals, and a hybrid too can misplace such a shell."]}, "run_times": ["HSE06 single point, with a search for lower states, in our DFT code, 2 runs (60 atoms): 132 to 251 s each on 8 vCPUs (AMD EPYC).", "HSE06 relaxation, with a search for lower states, in our DFT code (60 atoms): 11 s on one H100.", "HSE06 band edges of the host in our DFT code, 2 runs (20 atoms): 21 to 49 s each on 16 vCPUs (AMD EPYC, Intel Xeon).", "HSE06 relaxation of the host's own cell in our DFT code (20 atoms): 162 s on 8 vCPUs (Intel Xeon).", "HSE06 relaxation, with a search for lower states, in our DFT code, 5 runs (60 atoms): 276 to 932 s each on 8 vCPUs (Intel Xeon).", "DD-RSH-CAM single point, with a search for lower states, in our DFT code, 2 runs (60 atoms): 189 to 330 s each on 8 vCPUs (AMD EPYC).", "DD-RSH-CAM relaxation, with a search for lower states, in our DFT code, 5 runs (60 atoms): 157 to 1,580 s each on 8 vCPUs (AMD EPYC, Intel Xeon).", "DD-RSH-CAM band edges of the host in our DFT code, 2 runs (20 atoms): 25 to 55 s each on 16 vCPUs (AMD EPYC, Intel Xeon).", "DD-RSH-CAM relaxation of the host's own cell in our DFT code (20 atoms): 129 s on 8 vCPUs (AMD EPYC).", "HSE06 single point of a reference in our DFT code, 2 runs (2 atoms): 18 s each on 8 vCPUs (AMD EPYC).", "r²SCAN+rVV10 single point, with a search for lower states, in our DFT code, 4 runs (60 atoms): 45 to 120 s each on 8 vCPUs (AMD EPYC, Intel Xeon).", "r²SCAN+rVV10 single point of a reference in our DFT code, 2 runs (2 atoms): 6 to 11 s each on 8 vCPUs (Intel Xeon)."]}